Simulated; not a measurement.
{"material": "P4₂/n Hf₃Ge(100) on Fm-3m Cu(100)", "family": "joints between two conductors", "design": {"substrate": "Cu", "film": "Hf3Ge", "fit": 1}, "method": "One abrupt interface between two stoichiometric slabs in vacuum, at 0 K, with the film strained to the substrate. Indices are on the axes of each space group's standard setting. Each crystal was relaxed beforehand in r²SCAN+rVV10 in VASP. The learned potential PET-MAD ranked its faces and endings, and with D3 chose the arrangement, and but for magnetic metals and some other magnets set the film's thinning and inner displacements and each slab's far face, which DFT holds as they are. r²SCAN+rVV10 in our DFT code (PAW, 480 eV, dipole correction) relaxed up to 6 Å on each side of the interface, and the same atoms of each slab alone, for up to three pairs of endings. The values are those of the pair with the highest work of separation less the cost of its two cuts, which is the potential's less what the bare slabs gain in DFT.", "check_against_measurements": {"summary": "The works were compared with published values for 30 pairs. The 6 pairs of solid elements, whose values rest on estimated surface energies, were 0.27 J/m² off (root mean square), but the 24 of a metal on a carbide, nitride or boride, mostly measured as liquid drops and then raised by 28% (the median by which the solid metals' calculated surface energies exceed their liquids' measured surface tensions), were 1.3 J/m² too high on average, and their differences hardly beat predicting none (1.15 against 1.26 J/m²). The work functions of 41 faces, nearly all of elements, were 0.31 eV off, and 0.11 eV too low on average. Works between other compounds, and the distance, are unchecked. About a fifth of the library was added after this comparison: most of its magnets, ordered alloys and semimetals, every crystal of over 24 atoms, and those with Pr, Nd or a noble gas.", "properties": {"work of separation": {"bar": "missed, with an error in a change of 1.18 J/m², against a bar of 0.45 and 1.44 for predicting no change", "least_change_taken_as_resolved": "1.45 J/m²"}, "contact potential": {"bar": "missed, with an error in a change of 0.41 eV, against a bar of 0.30 and 0.82 for predicting no change", "least_change_taken_as_resolved": "0.45 eV"}}}, "warnings": ["Only those faces of Hf₃Ge that have small cells were tried, so it may have one of lower energy.", "Nothing tests how far the two crystals would react in time, or whether this interface could be grown. Other faces, endings or oxygen contents can give very different values."], "caution": "Some of these results are doubtful; see the notes after them.", "substrate": {"formula": "Cu", "space_group": "Fm-3m", "lattice_lengths_A": [3.569, 3.569, 3.569], "face": "(100)", "cells_in_the_ending": 1, "outer_planes_before_relaxing": "Cu, Cu at 1.8 Å", "bare_work_function_eV": 4.61}, "film": {"formula": "Hf3Ge", "space_group": "P4_2/n", "lattice_lengths_A": [10.888, 10.888, 5.394], "face": "(100)", "cells_in_the_ending": 1, "outer_planes_before_relaxing": "Hf₂, Hf at 0.6 Å, HfGe at 1.2 Å, Hf at 1.5 Å", "on_the_relaxed_bare_face": "each element's outermost atom lies at a depth of 0.0 Å for Hf and 1.0 Å for Ge", "note": "The lattice lengths are the unstrained crystal's, and the bare levels the strained film's.", "bare_work_function_eV": 3.72}, "fit": "1 cell of Hf₃Ge(100) on 10 of Cu(100), with [001] along [01-3], in 63.7 Å² and 118 atoms; the film is strained by +4.6% and +3.7% in the plane and −2.9% along its normal", "values": {"work_of_separation_J_per_m2": 3.51, "shortest_distance_across_A": 2.48, "contact_potential_eV": -0.88}, "standard_errors": {}, "definitions": {"work_of_separation_J_per_m2": "The energy to part the interface into two relaxed slabs, with the film still strained.", "shortest_distance_across_A": "The shortest distance between an atom of the substrate and one of the film.", "contact_potential_eV": "The film's work function less the substrate's, on the bare faces that join."}, "search": ["the learned potential PET-MAD, with D3's dispersion, relaxed 48 placings of 3 pairs of endings, and has a work of separation of 3.75 J/m² for this one", "Hf₃Ge ends, before relaxing and in one cell of its face, in Hf₂, Hf at 0.6 Å, HfGe at 1.2 Å, Hf at 1.5 Å"], "other_endings": ["in the same DFT with Hf₃Ge ending in HfGe, Hf₂ at 0.7 Å, Hf at 1.2 Å, HfGe at 1.8 Å, which ranks 0.37 J/m² behind: contact potential −0.88 eV and work of separation 3.06 J/m², with a bare work function of 3.73 eV for Hf₃Ge and Ge–Cu nearest across (its joined cell's furthest atom, of Hf, moved 0.45 Å)", "in the same DFT with Hf₃Ge ending in HfGe, HfGe at 0.8 Å, Hf₂ at 1.5 Å, Hf at 2.0 Å, which ranks 0.39 J/m² behind: contact potential −0.85 eV and work of separation 3.14 J/m², with a bare work function of 3.76 eV for Hf₃Ge and Ge–Cu nearest across (its joined cell's furthest atom, of Hf, moved 0.53 Å)"], "bonding": "shortest distance across 2.48 Å (Hf–Cu, the film's atom first); contacts within 1.17 times their covalent radii and 0.7 Å of both atoms' shortest: Hf–Cu 40.8 per nm² at 2.48–3.24 Å, Ge–Cu 4.7 per nm² at 2.50–2.71 Å", "structure": {"cell_A": [[2.524, 5.048, 0.0], [-10.096, 5.048, 0.0], [0.0, 0.0, 40.32]], "symbols": "Cu Cu Cu Cu Cu Cu Cu Cu Cu Cu Cu Cu Cu Cu Cu Cu Cu Cu Cu Cu Cu Cu Cu Cu Cu Cu Cu Cu Cu Cu Cu Cu Cu Cu Cu Cu Cu Cu Cu Cu Cu Cu Cu Cu Cu Cu Cu Cu Cu Cu Cu Cu Cu Cu Cu Cu Cu Cu Cu Cu Cu Cu Cu Cu Cu Cu Cu Cu Cu Cu Ge Hf Hf Ge Hf Hf Hf Hf Ge Hf Hf Ge Hf Hf Hf Hf Ge Hf Hf Ge Hf Hf Hf Hf Ge Hf Hf Ge Hf Hf Hf Hf Ge Hf Hf Ge Hf Hf Hf Hf Ge Hf Hf Ge Hf Hf Hf Hf", "substrate_atoms": 70, "positions_from_the_learned_potential_A": [[-7.57, 5.05, 6.75], [-6.31, 6.31, 8.46], [-7.57, 5.05, 10.24], [-6.31, 6.31, 12.0], [-7.54, 5.05, 13.75], [-6.24, 6.3, 15.61], [-7.26, 4.78, 17.26], [-7.57, 7.57, 6.75], [-6.31, 8.83, 8.46], [-7.57, 7.57, 10.24], [-6.31, 8.83, 12.0], [-7.55, 7.57, 13.78], [-6.19, 8.79, 15.51], [-7.71, 7.69, 17.06], [-2.52, 7.57, 6.75], [-3.79, 3.78, 8.46], [-5.05, 2.52, 10.24], [-3.79, 3.79, 12.0], [-5.03, 2.51, 13.73], [-3.82, 3.8, 15.61], [-3.95, 3.32, 18.96], [-5.05, 5.05, 6.75], [-3.79, 6.31, 8.46], [-5.05, 5.05, 10.24], [-3.79, 6.31, 12.0], [-5.03, 5.05, 13.75], [-3.79, 6.32, 15.52], [-4.86, 5.2, 17.49], [-5.05, 7.57, 6.75], [-6.31, 3.78, 8.46], [-5.05, 7.57, 10.24], [-6.31, 3.79, 12.0], [-5.04, 7.55, 13.74], [-6.23, 3.74, 15.43], [-3.23, 7.58, 17.55], [-2.52, 2.52, 6.75], [-1.26, 3.78, 8.46], [-2.52, 2.52, 10.24], [-1.26, 3.79, 12.0], [-2.54, 2.55, 13.77], [-1.32, 3.83, 15.55], [-2.59, 2.44, 17.2], [-2.52, 5.05, 6.75], [-1.26, 6.31, 8.46], [-2.52, 5.05, 10.24], [-1.26, 6.31, 12.0], [-2.55, 5.04, 13.75], [-1.32, 6.32, 15.51], [-2.49, 5.15, 17.39], [-7.57, 10.09, 6.75], [-8.83, 6.31, 8.46], [-10.1, 5.05, 10.24], [-8.83, 6.31, 12.0], [-7.56, 10.08, 13.75], [-8.8, 6.28, 15.48], [-7.56, 10.06, 17.09], [0.0, 2.52, 6.75], [1.26, 3.78, 8.46], [0.0, 2.52, 10.24], [1.26, 3.79, 12.0], [-0.02, 2.52, 13.73], [1.16, 3.82, 15.41], [-0.08, 2.54, 17.27], [0.0, 5.05, 6.75], [-1.26, 1.26, 8.46], [0.0, 5.05, 10.24], [-1.26, 1.26, 12.0], [-0.04, 5.07, 13.73], [-1.28, 1.28, 15.47], [0.04, 5.06, 17.35], [0.95, 2.6, 33.57], [-7.31, 9.67, 33.52], [-4.38, 8.26, 33.06], [-5.02, 5.29, 33.08], [-0.55, 4.58, 32.47], [-3.56, 3.13, 32.17], [-7.15, 6.66, 32.05], [-0.46, 1.58, 31.48], [-6.06, 9.34, 31.22], [-3.17, 6.13, 31.24], [-5.78, 4.36, 30.41], [-0.4, 6.16, 30.3], [1.47, 3.81, 30.29], [-1.77, 3.72, 29.72], [-5.43, 7.4, 29.3], [-8.63, 5.99, 29.02], [-3.86, 5.23, 28.59], [-4.53, 2.38, 28.48], [-1.65, 0.94, 27.87], [0.23, 3.19, 27.75], [-6.42, 4.87, 27.31], [-7.16, 8.36, 27.03], [-2.25, 3.99, 26.65], [-4.13, 6.74, 26.21], [-1.14, 6.56, 26.01], [-9.39, 6.22, 25.92], [0.51, 4.31, 25.14], [-7.75, 3.97, 25.05], [-4.76, 3.8, 24.84], [-6.63, 6.54, 24.4], [-1.73, 2.16, 24.02], [-2.48, 5.63, 23.69], [0.99, 2.31, 23.36], [-7.25, 9.57, 23.28], [-4.33, 8.07, 22.55], [-5.02, 5.28, 22.36], [-0.17, 4.64, 22.04], [-3.63, 2.96, 21.74], [-7.18, 6.86, 21.41], [-0.45, 1.61, 21.12], [-8.62, 4.37, 20.85], [-3.27, 6.15, 20.17], [-6.04, 4.43, 19.79], [-0.33, 6.2, 19.66], [1.57, 4.0, 19.5], [-1.44, 3.67, 19.33], [-5.72, 7.55, 18.67], [-8.62, 6.13, 18.88]], "relaxed_positions_A": [[-7.57, 5.05, 6.75], [-6.31, 6.31, 8.46], [-7.57, 5.05, 10.24], [-6.31, 6.31, 12.0], [-7.55, 5.06, 13.77], [-6.26, 6.3, 15.67], [-7.24, 4.68, 17.27], [-7.57, 7.57, 6.75], [-6.31, 8.83, 8.46], [-7.57, 7.57, 10.24], [-6.31, 8.83, 12.0], [-7.57, 7.57, 13.82], [-6.22, 8.82, 15.53], [-7.7, 7.77, 17.12], [-2.52, 7.57, 6.75], [-3.79, 3.78, 8.46], [-5.05, 2.52, 10.24], [-3.79, 3.79, 12.0], [-5.02, 2.5, 13.75], [-3.83, 3.79, 15.66], [-3.93, 3.29, 19.02], [-5.05, 5.05, 6.75], [-3.79, 6.31, 8.46], [-5.05, 5.05, 10.24], [-3.79, 6.31, 12.0], [-5.04, 5.05, 13.78], [-3.8, 6.3, 15.55], [-4.87, 5.19, 17.54], [-5.05, 7.57, 6.75], [-6.31, 3.78, 8.46], [-5.05, 7.57, 10.24], [-6.31, 3.79, 12.0], [-5.06, 7.55, 13.76], [-6.23, 3.72, 15.42], [-3.15, 7.59, 17.55], [-2.52, 2.52, 6.75], [-1.26, 3.78, 8.46], [-2.52, 2.52, 10.24], [-1.26, 3.79, 12.0], [-2.54, 2.54, 13.8], [-1.32, 3.82, 15.61], [-2.55, 2.46, 17.29], [-2.52, 5.05, 6.75], [-1.26, 6.31, 8.46], [-2.52, 5.05, 10.24], [-1.26, 6.31, 12.0], [-2.55, 5.04, 13.79], [-1.32, 6.31, 15.59], [-2.52, 5.11, 17.43], [-7.57, 10.09, 6.75], [-8.83, 6.31, 8.46], [-10.1, 5.05, 10.24], [-8.83, 6.31, 12.0], [-7.57, 10.09, 13.79], [-8.81, 6.31, 15.56], [-7.6, 10.11, 17.15], [0.0, 2.52, 6.75], [1.26, 3.78, 8.46], [0.0, 2.52, 10.24], [1.26, 3.79, 12.0], [-0.02, 2.52, 13.77], [1.13, 3.83, 15.48], [-0.08, 2.55, 17.44], [0.0, 5.05, 6.75], [-1.26, 1.26, 8.46], [0.0, 5.05, 10.24], [-1.26, 1.26, 12.0], [-0.04, 5.07, 13.76], [-1.29, 1.29, 15.53], [0.0, 5.05, 17.43], [0.98, 2.59, 33.6], [-7.28, 9.66, 33.54], [-4.35, 8.25, 33.09], [-4.99, 5.28, 33.1], [-0.52, 4.57, 32.49], [-3.53, 3.12, 32.2], [-7.12, 6.66, 32.07], [-0.43, 1.57, 31.51], [-6.03, 9.33, 31.24], [-3.14, 6.12, 31.27], [-5.75, 4.35, 30.43], [-0.37, 6.15, 30.33], [1.5, 3.8, 30.31], [-1.74, 3.71, 29.74], [-5.4, 7.39, 29.32], [-8.6, 5.98, 29.05], [-3.84, 5.22, 28.61], [-4.51, 2.37, 28.5], [-1.62, 0.93, 27.89], [0.26, 3.18, 27.78], [-6.39, 4.86, 27.34], [-7.13, 8.35, 27.05], [-2.22, 3.98, 26.67], [-4.1, 6.73, 26.23], [-1.12, 6.55, 26.03], [-9.36, 6.21, 25.94], [0.54, 4.31, 25.17], [-7.72, 3.96, 25.07], [-4.73, 3.79, 24.87], [-6.61, 6.53, 24.42], [-1.71, 2.16, 24.04], [-2.45, 5.6, 23.72], [1.02, 2.31, 23.39], [-7.23, 9.62, 23.29], [-4.3, 8.05, 22.58], [-5.02, 5.27, 22.39], [-0.04, 4.72, 22.11], [-3.71, 2.9, 21.8], [-7.17, 6.86, 21.43], [-0.33, 1.64, 21.07], [-8.59, 4.37, 20.87], [-3.28, 6.19, 20.18], [-5.99, 4.41, 19.84], [-0.22, 6.24, 19.68], [1.55, 3.96, 19.58], [-1.48, 3.79, 19.48], [-5.68, 7.55, 18.69], [-8.48, 6.09, 18.88]], "largest_force_eV_per_A": 0.031}, "notes_on_the_results": {"warnings": ["The joined cell has rearranged, moving an atom of Cu in Cu by 2.2 Å, and another search could end elsewhere.", "The crystals have begun to react or mix, and the values include that. These atoms have lost at least half of their shortest bonds to their own crystal, and are bonded to the other: 1 Cu of Cu (from Cu to Hf)."]}, "run_times": ["structure search with the learned potential PET-MAD and D3 (118 atoms): 211 s on 16 vCPUs (Intel Xeon).", "r²SCAN+rVV10 relaxation of a slab in our DFT code, 7 runs (48 to 118 atoms): 101 to 1,206 s each on 16 vCPUs (AMD EPYC, Intel Xeon).", "r²SCAN+rVV10 single point of a slab in our DFT code, 7 runs (48 to 118 atoms): 127 to 843 s each on 16 vCPUs (AMD EPYC, Intel Xeon)."]}